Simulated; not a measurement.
{"formula": "Sm2O2(CN2)", "space_group": "P-3m1", "property": "point defect", "of": {"defect": "Si on N's site"}, "method": {"name": "r²SCAN supercell at one k-point, searched from several starting structures in PBEsol, corrected for its size, and set against HSE06's band edges", "program": "VASP 6.6.1, with our DFT code for the band edges and the permittivity, and pydefect 0.10.1 for the correction", "known_error": "Twenty-four acceptors' levels were 0.26 eV from measured ones on average, and mostly too deep; formation energies were 0.5 eV off for Schottky and Frenkel pairs, nearly all in halides, and a like calculation of neutral oxygen vacancies was 0.8 eV off."}, "notes": ["Charges from +3 to −1 were calculated, in a supercell of 63 atoms whose images lie 10.6 Å apart. There, at one mean-value k-point, away from Γ, VASP relaxed 19 defect structures with PBEsol, and then, with r²SCAN, the best at each charge that the defect held. A relaxation stops, often at its first step in the second functional, once it is predicted to gain under 4 meV more in the first or 8 meV in the second, and that gain is counted. One that runs out of steps may have up to 50 meV left. The size correction (after Kumagai and Oba) uses a static permittivity of 10.5 to 12.1 by axis.", "The remaining notes are on the crystal's structure and ground state.", "Sm is calculated as trivalent, with its 4f electrons held in the core, so their moment and levels are left out. Its PAW file is pslibrary's, regenerated with an added f projector that was set by agreement with VASP.", "Sm's empty 4f level may really lie below the conduction band, and narrow the gap.", "The gap in r²SCAN is usually too narrow, unless a real 4f level lies inside it."], "caution": "Some of these results are doubtful; see the notes after them.", "structure": {"cell": {"a": 3.828, "c": 8.269}, "sites": [["Sm", "2d", "1/3", "2/3", 0.3207], ["C", "1a", 0, 0, 0], ["O", "2d", "1/3", "2/3", 0.6031], ["N", "2c", 0, 0, 0.1485]], "relaxed_in": "r²SCAN", "starting_structure": "a calculated one from the Materials Project"}, "values": {"stable_charges": null, "transition_levels": null, "formation_energy_with_fermi_level_at_valence_band_top_eV": null, "formation_energy_with_fermi_level_in_mid_gap_eV": null}, "ground_state": {"method": "r²SCAN", "program": "our DFT code", "energy_above_hull_meV_per_atom": 0, "magnetic_order_without_4f_moments": "none"}, "notes_on_the_results": {"notes": ["The band edges are HSE06's, by our DFT code, 5.0 eV apart. Aligned by the mean electrostatic potential, HSE06's valence-band top lies 0.54 eV below r²SCAN's, and its conduction-band bottom 0.29 eV above r²SCAN's, whose gap is 4.22 eV with the supercell's settings. The 4f electrons of Sm are held in the core, so any band edge, level or trapping that they would bring is left out. Unless it is said below, a deep level stays put while those edges move, so its depth changes by that edge's shift.", "The defect's levels aren't settled, since at a charge of +3 a run didn't finish or didn't settle.", "The study goes on without counting those runs of the defect, so none of the numbers below is settled. As the Fermi level rises through the gap, the defect's charge goes from +3 to 0, then −1. (+3/0) isn't settled: it comes out 2.25 eV above the valence-band top and 2.80 eV below the conduction-band bottom, but would move towards the trapped hole's level by as much as that one is too deep, divided by its change of charge. The crossing (+3/−1) doesn't depend on that, and lies 2.42 eV above the valence-band top. (0/−1) lies 2.91 eV above the valence-band top and 2.14 eV below the conduction-band bottom: its hole traps itself on and around one Si (one with 1 C and 3 Sm neighbours). That comes from the closed shell's own orbital, counted from the band edge, which avoids the self-interaction that spreads such a carrier. This level moves with that edge, so HSE06's shift is no part of its depth. In our tests a carrier that spreads this far over its neighbours came out 0.2 to 0.3 eV too deep in a cell of the usual size. A missing state could only deepen the acceptor level.", "At a charge of −1, it has 1 C at 1.66 Å, where N had 1 C at 1.23 Å, and lies 0.3 Å off the site, and one N atom has moved 0.8 Å away from the defect's site. At a charge of +3, it has 2 N at 1.80 Å, 1 O at 1.82 Å and 1 C at 1.96 Å, where N had 1 C at 1.23 Å, and lies 1.8 Å off the site, and one C atom has moved 1.0 Å away from the defect's site. At a charge of 0 the defect has the trapped hole. 36% of its orbital is on one Si, with 23% on one N, 13% in all on two Sm and 6% on one C nearby. The Si's bond to C, of 1.66 Å, lengthens by 0.03 Å, and its 3 bonds to Sm, of 2.87 to 2.91 Å, change by between −0.02 and +0.02 Å.", "Formation energy, not settled: 6.10 eV with the Fermi level in mid-gap (−0.65 eV at the valence-band top and 3.97 eV at the conduction-band bottom), under the conditions of growth that favour the defect most, with chemical potentials, counted from the elements at 0 K, of −1.76 eV for Si and −1.19 eV for N, in equilibrium with elemental C, solid Sm₂O₃ from the Materials Project, solid SmN from the Materials Project and solid Sm₃Si₆N₁₁ from the Materials Project. Where the energy is below zero, the defect would form until it had moved the Fermi level.", "At a charge of 0 the defect can capture an electron from the conduction-band bottom, which frees 2.14 eV. Its luminescence isn't settled, since its levels aren't, so these numbers are only for information. The atoms then move, by 2.7 amu^½ Å in mass-weighted distance, and give 0.58 eV to phonons, so the emission peaks at 1.55 eV. Of that relaxation, 0.34 eV is the correction for the cell's size, mostly for the ions' polarisation beyond it. The motion and its forces are only those within the cell. By the forces that set off that motion, the phonons' mean energy is 88 meV, and so the Huang–Rhys factor is 6.6. That makes the band 0.53 eV wide at half its height in the cold, and 0.55 eV at 300 K. The two states' parabolas cross 1.0 eV up, which is the classical barrier to capture without light. Any error in HSE06's gap passes into these energies.", "At a charge of +3 at least one starting structure didn't settle, or rearranged the whole cell, and is left out.", "No charge more positive than +3 was calculated, though it may reach one, so a level may be missing, and the formation energy too high. Only the nearest neighbours are listed, so longer bonds may be left out."]}, "run_times": {"this_property": ["Our DFT code, r²SCAN single point (7 atoms, 108 k-points): 4 s on 4 vCPUs (Intel Xeon).", "Our DFT code, HSE06 single point with band energies (7 atoms, 75 k-points, bands at 2 k-points): 15 s on 16 vCPUs (Intel Xeon).", "Our DFT code, r²SCAN single point with band energies (7 atoms, 243 k-points, bands at 4 k-points): 6 s on 4 vCPUs (Intel Xeon).", "Our DFT code, r²SCAN DFPT Γ-point phonons, permittivity and Born charges with their ground state (7 atoms, 108 k-points, 144-point k-mesh for the field's response in a reduced basis, 400-point k-mesh for the sum of the electric susceptibility): 2.1 min on 4 vCPUs (AMD EPYC).", "pydefect, finite-size charge corrections, 29 runs: 2 to 4 s each on 4 vCPUs, summing to 68 s.", "Its runs, timed or not, include those on the perfect crystal, and any on an element, but not those behind its hull of competing phases."]}}